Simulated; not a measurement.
{"formula": "FePd3Sb8", "space_group": "R-3", "property": "magnetic ground state among collinear orders", "method": {"name": "r²SCAN", "program": "dft", "known_error": "On metals of V to Ni other than oxides and halides in our tests, it told rightly whether a magnet has a net moment or is an antiferromagnet in 82 of 96, made strong magnets' net moments 14% too large on average, and gave moments to 13 of 22 that have no magnetic order. Its competing phases and elements may have used any of our builds. Put on one zero, their energies agreed within 0.13 meV per atom in nine of ten, but about one magnetic run in fifty ended in another state."}, "notes": ["The moments are spins alone, and a site's is that within a sphere whose radius is about 0.4 of its atom's shortest bond.", "A label such as Sb2 counts that element's sites, in the structure's order.", "The values with spin–orbit coupling rest on a further run, with no atom moved and the spins started along c. All the others leave it out.", "r²SCAN puts the magnetic metals Cr, Fe and Co too low in energy beside many of their compounds, so one that has been made can seem unstable, most of all where that element is among its competing phases.", "Plain r²SCAN's moments in the antiferromagnetic metals that we tested were about right where the measured ones are large, but 1 to 2 μB too high where those are about 2 μB or less. Plain r²SCAN also gives moments, small or large, to many metals that have no magnetic order."], "caution": "Some of these results are doubtful; see the notes after them.", "values": {"magnetic_order": "antiferromagnetic", "kind_of_order_is_decided_in_this_method": true, "net_moment_μB_per_formula_unit": 0.0, "site_moments_μB": {"Fe": [2.39, -2.39], "Sb2": [0.03, -0.03]}, "with_spin_orbit": {"sizes_of_spin_moments_μB": {"Fe": 2.38}}, "without_it_on_the_same_k_points": {"sizes_of_spin_moments_μB": {"Fe": 2.38}}, "list_of_orders": [{"order": "spins opposed in all of the Fe–Fe pairs at 6.49 Å", "energy_meV_per_magnetic_atom": -16.7}, {"order": "the ground state's order (spins opposed in 2/3 of the Fe–Fe pairs at 6.49 Å)", "energy_meV_per_magnetic_atom": -11.5}, {"order": "spins opposed in 1/3 of the Fe–Fe pairs at 6.49 Å", "energy_meV_per_magnetic_atom": -9.0}, {"order": "parallel spins", "energy_meV_per_magnetic_atom": 0}]}, "structure": {"cell": {"a": 9.199, "c": 11.251}, "sites": [["Fe", "3a", 0, 0, 0], ["Pd", "9e", 0.5, 0, 0], ["Sb", "6c", 0, 0, 0.3738], ["Sb", "18f", 0.0012, 0.247, 0.1224]], "relaxed_in": "r²SCAN", "starting_structure": "a calculated one, made by putting other elements into a structure from the Materials Project or the Crystallography Open Database and relaxing it with the learned potential PET-OMat"}, "ground_state": {"method": "r²SCAN", "program": "dft", "energy_above_hull_meV_per_atom": 47}, "notes_on_the_results": {"notes": ["By their coarse meshes of k-points, the list's energies can be several meV off.", "Spins are opposed in 2/3 of the Fe–Fe pairs at 6.50 Å and in 2/3 at 9.19 Å. The spins form alternating (110) layers, 4.6 Å apart.", "This is the lowest state found from eight collinear starts. The list's distances and energies, per Fe, are from rougher runs with fewer k-points, on the structure relaxed from parallel spins. With the two compared states relaxed and with the full k-points, this state lies 50 meV per Fe below parallel spins. The order that is lowest in the list was relaxed too, and ended clearly higher. The list leaves out the state without moments, which lies at +455."]}}